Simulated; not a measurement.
{"formula": "CaTiF6", "space_group": "Fm-3m", "property": "band gap under pressure", "method": {"name": "r²SCAN, from cells of slightly less and more volume with the shape and atoms relaxed, at 0 K", "program": "dft", "known_error": "In our tests of r²SCAN on nine mostly stiff crystals without moments, the gap's dE/d ln V was on average 1.0 eV from the measured one and its dE/dP 7 meV per GPa, though a soft crystal's error per GPa can be many times that."}, "notes": ["The remaining notes are on the crystal's structure and ground state.", "A measured crystal that otherwise matches it is reported with a distortion to a lower symmetry, which the calculated one lacks.", "The gap of a halide in r²SCAN is typically 25 to 35% too narrow, by our tests."], "caution": "Some of these results are doubtful; see the notes after them.", "structure": {"cell": {"a": 8.241}, "sites": [["Ca", "4a", 0, 0, 0], ["Ti", "4b", 0.5, 0.5, 0.5], ["F", "24e", 0.2731, 0, 0]], "relaxed_in": "r²SCAN", "starting_structure": "a measured one from the Crystallography Open Database"}, "values": {"gap_slope_with_pressure_meV_per_GPa": 37.7, "gap_slope_with_log_volume_eV": -2.41, "least_direct_gap_slope_with_log_volume_eV": -2.41, "hydrostatic_bulk_modulus_GPa": 63.8}, "measured": ["Measured: bulk modulus 29 GPa (powder, 295 K, high-pressure X-ray diffraction)."], "ground_state": {"method": "r²SCAN", "program": "dft", "energy_above_hull_meV_per_atom": 0, "band_gap_eV": 5.39, "magnetic_order": "none"}, "notes_on_the_results": {"notes": ["With 2% less and more volume (steps of 0.02 in ln V), and the shape and atoms relaxed, the pressure changes by +1.34 and −1.21 GPa, which is a bulk modulus of 63.8 GPa.", "The r²SCAN gap changes by +49 meV when squeezed and by −47 meV when stretched, so dE/d ln V is −2.41 eV and dE/dP is 37.7 meV per GPa.", "The gap stays direct, so the least direct gap has nearly the same slope.", "Its elastic constants didn't settle whether the structure is mechanically stable, and these results are for it with its symmetry kept.", "The remaining notes are on the crystal's structure and ground state.", "The crystal's relaxation began in space group R-3m with 8 atoms in the primitive cell, and ended within 0.03 Å of the higher symmetry of space group Fm-3m."]}, "run_times": {"this_property": ["r²SCAN relaxation in a fixed cell, 5 runs (8 atoms, 7×7×7 k-mesh): from 5 s (1 step) to 9 s (3 steps) on 16 vCPUs, summing to 36 s.", "r²SCAN single point with band energies, 3 runs (8 atoms, 4×4×4 k-mesh, bands at 35 k-points): 5 s each on 4 vCPUs (AMD EPYC), summing to 15 s.", "Together these used 11 vCPU-minutes."]}}